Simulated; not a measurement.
{"formula": "Hf5N2", "space_group": "C2/c", "property": "relaxed structure and formation energy", "method": {"name": "r²SCAN", "program": "dft", "known_error": "On compounds other than oxides and halides in our tests, it missed measured formation enthalpies by 0.06 eV per atom and volumes by 1.6% on average. Its competing phases and elements may have used any of our builds. Put on one zero, their energies agreed within 0.13 meV per atom in nine of ten, but about one magnetic run in fifty ended in another state."}, "notes": ["A learned potential took the relaxation's first steps, and DFT finished it. No distortion of lower symmetry was looked for, except any that an order of spins or orbitals brings, so the crystal may be unstable against one.", "The values with spin–orbit coupling rest on a further run, with no atom moved. All the others leave it out.", "The hull is built from a list of measured and predicted phases of these elements, in the same method. Most of those were relaxed by a learned potential and then loosely by DFT, which in a few left the potential's cell as it was.", "In our tests the cohesive energies of 22 transition metals missed by 0.4 eV per atom on average, and a compound carries its elements' errors in proportion.", "The states at the Fermi level are averaged over about 0.1 eV.", "A label such as Hf1 counts that element's sites, in the structure's order.", "The formation energy is relative to hcp Hf and N₂ molecules.", "Our list of phases has no other structure of this formula, so none was compared."], "values": {"formation_energy_eV_per_atom": -1.16, "energy_above_hull_meV_per_atom": 24, "cohesive_energy_eV_per_atom": 7.07, "band_gap_eV": 0.0, "states_at_fermi_level_per_eV_per_atom": 0.56, "unenhanced_sommerfeld_coefficient_mJ_per_K2_per_mol_of_atoms": 1.31, "density_g_per_cm3": 13.26, "volume_Å3_per_atom": 16.47, "magnetic_order": "none", "formation_energy_with_spin_orbit_eV_per_atom": -1.161, "band_gap_with_spin_orbit_eV": 0.0, "states_at_fermi_level_with_spin_orbit_per_eV_per_atom": 0.56, "dimensions_of_bonding": 3, "is_polar": false, "nearest_neighbours_Å": {"Hf–N": 2.22}, "neighbours": {"Hf1": "2 N at 2.26 Å (134° apart) and 12 Hf at 3.14 to 3.30 Å", "Hf2": "2 N at 2.23 and 2.24 Å (135° apart) and 12 Hf at 3.10 to 3.38 Å", "Hf3": "3 N (1 at 2.22, 1 at 2.24 and 1 at 2.25 Å) and 12 Hf at 3.09 to 3.33 Å", "N": "6 Hf at 2.22 to 2.26 Å [NHf₆ octahedron]"}, "lowest_mixture_of_other_formulas": [{"formula": "Hf3N", "space_group": "P6_322", "share_of_atoms": 0.762, "formation_energy_eV_per_atom": -1.051, "structure_is_from": "Alexandria"}, {"formula": "Hf3N2", "space_group": "R-3m", "share_of_atoms": 0.238, "formation_energy_eV_per_atom": -1.608, "structure_is_from": "the Materials Project"}], "energy_above_that_mixture_meV_per_atom": 24}, "structure": {"cell": {"a": 14.201, "b": 5.502, "c": 6.095, "beta": 104.47}, "sites": [["Hf", "4e", 0, 0.0885, 0.25], ["Hf", "8f", 0.1024, 0.4258, 0.9634], ["Hf", "8f", 0.2027, 0.0749, 0.6394], ["N", "8f", 0.1507, 0.2478, 0.3018]], "relaxed_in": "r²SCAN", "before_relaxation": {"source": "a calculated one from the Alexandria database", "space_group": "C2/c", "cell": {"a": 14.254, "b": 5.508, "c": 6.122, "beta": 104.54}, "sites": [["Hf", "4e", 0, 0.0869, 0.25], ["Hf", "8f", 0.1021, 0.4269, 0.9643], ["Hf", "8f", 0.2029, 0.0744, 0.6394], ["N", "8f", 0.1506, 0.2472, 0.3019]]}}, "notes_on_the_results": {"notes": ["Through their 2 N, Hf1 and Hf2 each share corners with 10 Hf (Hf–N–Hf 87 to 179°). Through its 3 N, Hf3 shares an edge with 1 Hf, and corners with 13 Hf (Hf–N–Hf 87 to 179°).", "The relaxed crystal is itself among the listed phases, one from Alexandria.", "No lower state came from starting with parallel or opposed spins."]}, "run_times": {"relaxation_and_ground_state": ["The learned potential PET-MAD, first guess at the structure, which DFT may not use (14 atoms): 9 s on 4 vCPUs (Intel Xeon).", "r²SCAN single point, 12 runs: from 24 s (14 atoms, 192 k-points, light settings) to 5.6 min (14 atoms, 162 k-points, spin-polarised, light settings) on 4 vCPUs, summing to 19 min.", "r²SCAN relaxation (14 atoms, 200 k-points, 8 steps): 2.1 min on 4 vCPUs (Intel Xeon Platinum 8488C).", "r²SCAN single point with band energies (14 atoms, 243 k-points, bands at 258 k-points): 1.9 min on 4 vCPUs (Intel Xeon Platinum 8259CL).", "r²SCAN single point with density of states (14 atoms, 100 k-points, 800-point k-mesh for the density of states): 43 s on 4 vCPUs (AMD EPYC 9R45).", "r²SCAN+SOC single point with density of states (14 atoms, 100 k-points, 800-point k-mesh for the density of states): 80 s on 16 vCPUs (AMD EPYC).", "Together these used 2.0 vCPU-hours."]}}